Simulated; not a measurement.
{"formula": "ZrCuZn", "space_group": "P6_3/mmc", "property": "plasma frequency and Fermi velocity", "method": {"name": "r²SCAN", "program": "The DFT code and BoltzTraP2 26.3.1", "known_error": "In our tests on 28 metals, its plasma frequencies missed the measured ones by 13% in the median and were mostly too high, most of all in the magnets Fe and FeSn, at 1.7 and 2.6 times the measured."}, "notes": ["BoltzTraP2 interpolated the bands from 189 irreducible k-points. The sums over the Fermi surface are at 300 K, without spin–orbit coupling. The plasma frequency is Drude's, unscreened. All electrons are taken to have one mean free path λ, which isn't calculated. Correlations that make electrons heavier are left out."], "caution": "The crystal's structure or ground state is in some doubt; see the notes after the results.", "values": {"plasma_frequency_eV": 4.8, "rms_fermi_velocity_1e5_m_per_s": 5.06, "resistivity_times_mean_free_path_1e-16_ohm_m2": 11.3, "lowest_plasma_frequency_eV": 3.09, "highest_plasma_frequency_eV": 7.08, "resistivity_times_mean_free_path_along_best_axis_1e-16_ohm_m2": 5.47, "resistivity_times_mean_free_path_along_worst_axis_1e-16_ohm_m2": 24.3}, "structure": {"cell": {"a": 4.382, "c": 5.704}, "sites": [["Zr", "2a", 0, 0, 0], ["Cu", "2c", "1/3", "2/3", 0.25], ["Zn", "2d", "1/3", "2/3", 0.75]], "relaxed_in": "r²SCAN", "starting_structure": "a calculated one from the Alexandria database"}, "ground_state": {"method": "r²SCAN", "program": "dft", "energy_above_hull_meV_per_atom": 41, "magnetic_order": "none"}, "notes_on_the_results": {"notes": ["The plasma frequency is 3.09 eV in the ab plane and 7.08 along c, with a root mean square of 4.80. On their own k-mesh, these sums have 0.54 states per eV and atom at the Fermi level.", "The resistivity times λ is 24.3 × 10⁻¹⁶ Ω m² in the ab plane and 5.47 along c, with a harmonic mean of 11.3.", "The remaining notes are on the crystal's structure and ground state.", "Another structure of this formula, one from Alexandria in space group P-62m, lies 37 meV per atom below the crystal."]}, "run_times": {"this_property": ["r²SCAN single point with band energies, 3 runs (6 atoms, 567 k-points): from 12 s (bands at 80 k-points) to 25 s (bands at 320 k-points) on 4 vCPUs (Intel Xeon), summing to 51 s.", "BoltzTraP2, band interpolation and Boltzmann transport, 2 runs (6 atoms, 7 bands): 6 s (189 irreducible k-points) and 8 s (80 irreducible k-points) on 4 vCPUs (AMD EPYC).", "Together these used 4.3 vCPU-minutes."]}}